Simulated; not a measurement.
{"formula": "Al7BN8", "space_group": "Cm", "property": "large polarons", "method": {"name": "r²SCAN, by Fröhlich's model and Feynman's solution of it, from the band masses, the Born charges and the vibrations at Γ", "program": "dft", "known_error": "In our tests on six simple semiconductors and halides, the electrons' coupling lay within 20% of the value that follows from measurements in five (listed by Devreese, arXiv:cond-mat/0004497) and was half of it in CuCl (whose measured phonon we took from memory), and holes, edges of d or f bands and compounds of Pb, Bi or Po weren't tested."}, "notes": ["Masses are in electron masses, at the polar phonons' energy from each band edge, and α is the Fröhlich coupling. The model leaves out short-range forces, which can trap a carrier whatever its α.", "The remaining notes are on the crystal's structure and ground state.", "The gap in r²SCAN is typically 20 to 30% too narrow, by our tests."], "values": {"electron_frohlich_coupling": 0.95, "electron_polaron_binding_meV": 104, "electron_polaron_mass_m_e": 0.58, "hole_frohlich_coupling": 1.82, "hole_polaron_binding_meV": 201, "hole_polaron_mass_m_e": 2.5, "mean_longitudinal_polar_phonon_meV": 108}, "structure": {"cell": {"a": 9.765, "b": 6.091, "c": 7.182, "beta": 132.7}, "sites": [["Al", "2a", 0, 0, 0], ["Al", "2a", 0.0951, 0, 0.6771], ["Al", "2a", 0.5158, 0, 0.004], ["Al", "4b", 0.2637, 0.2519, 0.5113], ["Al", "4b", 0.3422, 0.2446, 0.1726], ["B", "2a", 0.5887, 0, 0.6741], ["N", "2a", 0.3235, 0, 0.0039], ["N", "2a", 0.4203, 0, 0.6709], ["N", "2a", 0.7938, 0, 0.9766], ["N", "2a", 0.9055, 0, 0.6749], ["N", "4b", 0.0727, 0.2707, 0.5221], ["N", "4b", 0.1504, 0.2458, 0.1743]], "relaxed_in": "r²SCAN", "starting_structure": "an ordered model of a disordered alloy, made by putting other elements into a structure from the Materials Project or the Crystallography Open Database and relaxing it with the learned potential PET-OMat"}, "ground_state": {"method": "r²SCAN", "program": "dft", "energy_above_hull_meV_per_atom": 136, "magnetic_order": "none"}, "notes_on_the_results": {"notes": ["ε∞ is 4.34 and ε₀ is 9.31, and 1/ε∞ − 1/ε₀, as a mean over directions, is 0.123. The longitudinal polar modes that screen most lie between 77 and 119 meV.", "Electrons: the conductivity mass is 0.49, and α uses ⟨√m⟩² = 0.47. Summed over the polar modes, α is 0.95, and with a mean phonon of 109 meV the length √(ħ/2mω) is 8.6 Å. The polaron is bound by 104 meV, and its mass is 0.58.", "Holes: the conductivity mass is 1.6, and α uses ⟨√m⟩² = 1.7. Summed over the polar modes, α is 1.82, and with a mean phonon of 108 meV the length √(ħ/2mω) is 4.6 Å. That is only a few atomic spacings, so the model's values are rough. The polaron is bound by 201 meV, and its mass is 2.5. With the band's anisotropy, the coupling adds to the polaron's mass, to first order, as α = 2.48 would in a round band. By direction and band, the masses run from about 0.32 to 3.6 or more, so one mass stands for them only roughly. The band is no ellipsoid, and by a rough estimate its warping could change the polaron's mass by a tenth to a fifth.", "Each band within 0.12 eV of an edge is calculated out to 0.4 Å⁻¹ from it, and interpolated smoothly between the calculated directions. The conductivity mass is from the carriers' mean squared speed in those bands, by Boltzmann's weights. Their kT is set to two fifths of the phonons' energy, so that a parabolic band's current would be carried at that energy.", "For the coupling and the range of masses, a band is taken as a parabola in each direction, which understates α and the polaron's mass where it flattens further out. Where it doesn't reach the phonons' energy, the parabola is fitted where it comes nearest to that, and is rough. In the coupling, a split-off band counts by its Boltzmann factor at 300 K, or is left out if it's over 0.04 eV away and flat in some direction. A polaron's mass is the conductivity mass times the factor that Feynman's whole solution gives for the ellipsoid that best fits its band."]}, "run_times": {"this_property": ["r²SCAN DFPT Γ-point phonons, permittivity and Born charges with their ground state (16 atoms, 4×4×4 k-mesh, 4×4×4 k-mesh for the density and further k-points of its own for the field's response): 24 s on 16 vCPUs (AMD EPYC).", "r²SCAN single point with band energies (16 atoms, 4×4×4 k-mesh, bands at 105 k-points): 6 s on 16 vCPUs (AMD EPYC).", "Together these used 8.0 vCPU-minutes."]}}